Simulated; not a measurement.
{"material": "amorphous La₈₀Si₂₀ oxynitride with 32% N", "family": "amorphous high-κ oxides", "design": {"base": "La", "second": "Si", "second_percent": 20, "third": null, "third_percent": 0, "fourth": null, "fourth_percent": 0, "nitrogen": 32}, "nominal_atomic_percent": {"La": 33.62, "N": 18.55, "O": 39.42, "Si": 8.41}, "method": "One cell of this glass, which learned potentials quenched from the melt and DFT then relaxed. One cell's values scatter about the glass's. Springs kept the hot anions from pairing. So fast a quench leaves more disorder than a real glass has, and the composition may really crystallise or unmix. VASP then calculated the cells in r²SCAN+rVV10 at one k-point, without spin. A cell counts as relaxed if no force is over 0.15 eV/Å. A learned potential proposes how the ions follow a strain or a field, and directions in which it slides are pinned. That can leave one cell's modulus a fifth too high. The moduli are Voigt's averages, an upper bound. Neighbours are counted within 1.32 times the cation's usual distance to its three nearest anions, and their means are over the cations. The mean bond length averages each kind of bond's median. The formation energy is from the elements' crystals and molecules, whose runs had their own cutoff and k-meshes, with no correction. The electrons' responses are plain r²SCAN's. The spectrum is of independent electrons on a finer mesh, with the empty bands raised by HSE06's shift. Tauc's line is fitted where α is 30,000 to 200,000 per cm, and no gap is given where it ends well below the cells' lowest transitions. The index is at 633 nm, from ε∞ in a finite field, with that spectrum's dispersion.", "check_against_measurements": {"summary": "Against measurements on dense films and bulk glasses of oxides and oxynitrides, this method's mean error, and its root-mean-square error in a change, were: density 1% low and 5% (45 cases); Young's modulus 18% low and 21% (29 cases); index 1% high and 3% (34 cases); dielectric constant κ 3% low and 37% (76 cases); Tauc gap 13% low and 23% (31 cases, and 1 with no value). Over amorphous materials of all sorts, they were 1% high and 2% for 50 bond lengths, and 1% high and 13% for 53 coordination numbers. No formation energy or thermal conductivity was compared.", "properties": {"density": {"bar": "met", "least_change_taken_as_resolved": "12%"}, "Young's modulus": {"bar": "missed, with an error in a change of 21% (23% among films), against a bar of 11% and 64% for predicting no change", "least_change_taken_as_resolved": "26%"}, "refractive index": {"bar": "missed, with an error in a change of 4.1% among films, against a bar of 3.5% and 19% for predicting no change", "least_change_taken_as_resolved": "7%"}, "dielectric constant κ": {"bar": "missed, with an error in a change of 37% (45% among films), against a bar of 15% and 90% for predicting no change", "least_change_taken_as_resolved": "57%"}, "Tauc gap": {"bar": "missed, with an error in a change of 23%, against a bar of 9% and 39% for predicting no change", "least_change_taken_as_resolved": "26%"}, "mean bond length": {"bar": "missed, with an error in a change of 2.7% among films, against a bar of 2% and 22% for predicting no change", "least_change_taken_as_resolved": "4%"}, "mean coordination number": {"bar": "missed, with an error in a change of 13% (15% among films), against a bar of 10% and 69% for predicting no change", "least_change_taken_as_resolved": "17%"}}}, "known_limit": "In the comparison with measurements, five of nine films with much La or Zr had a calculated κ of 1.6 to 1.8 times the measured one, though two of LaLuO₃ had a third too little. So a rise in κ that comes from adding either may not be real.", "atoms_in_the_cell": {"La": 34, "N": 18, "O": 40, "Si": 8}, "density_g_per_cm3": 5.964, "youngs_modulus_gpa": 90.29, "mean_coordination": 5.952, "mean_bond_length_angstrom": 2.398, "formation_energy_ev_per_atom": -2.904, "bulk_modulus_gpa": 88.824, "shear_modulus_gpa": 33.929, "failures": [], "structure_from_the_learned_potential": {"cubic_cell_side_angstrom": 11.787, "positions_angstrom": {"La": [[9.157, 9.439, 8.65], [3.169, 8.937, 1.109], [8.325, 6.239, 7.539], [2.762, 0.877, 0.063], [11.472, 2.691, 0.132], [2.667, 9.103, 9.309], [3.329, 3.835, 2.91], [9.026, 7.231, 4.263], [11.463, 9.908, 3.409], [0.579, 1.172, 3.582], [3.009, 8.705, 4.912], [5.321, 3.701, 10.032], [8.41, 5.237, 11.669], [6.19, 3.651, 6.461], [0.786, 6.707, 2.703], [3.477, 6.038, 7.346], [6.343, 9.223, 6.591], [8.541, 0.465, 5.486], [5.583, 6.241, 1.415], [4.949, 0.152, 3.905], [11.364, 7.555, 10.59], [6.268, 2.236, 1.244], [1.884, 2.759, 8.869], [0.009, 7.141, 6.62], [6.731, 9.527, 2.448], [6.566, 9.915, 10.648], [10.592, 3.515, 6.707], [9.117, 0.362, 1.735], [4.985, 0.409, 8.174], [2.406, 5.25, 11.54], [0.217, 11.586, 7.641], [8.535, 3.86, 3.661], [8.494, 1.594, 9.367], [11.577, 10.954, 11.164]], "N": [[1.766, 6.111, 4.825], [8.604, 8.334, 6.385], [2.838, 1.127, 4.511], [10.729, 5.115, 11.177], [7.084, 7.955, 8.971], [10.642, 6.294, 8.604], [9.204, 9.812, 2.26], [0.366, 3.514, 4.638], [4.02, 10.689, 5.992], [3.107, 3.776, 5.72], [2.489, 1.102, 7.059], [11.651, 9.645, 8.935], [9.412, 9.255, 11.135], [1.094, 4.228, 2.008], [0.534, 0.607, 1.312], [7.44, 11.236, 8.633], [1.144, 10.801, 5.374], [4.987, 7.303, 5.752]], "O": [[7.153, 5.571, 5.229], [5.923, 5.482, 8.251], [11.335, 3.479, 9.068], [4.602, 10.415, 9.584], [5.5, 8.571, 0.649], [10.538, 2.783, 2.555], [4.946, 1.812, 5.945], [7.607, 1.717, 3.192], [4.003, 1.727, 9.89], [8.457, 7.371, 1.224], [10.219, 0.182, 4.018], [2.181, 10.41, 11.382], [7.311, 2.919, 11.118], [6.892, 10.728, 4.76], [3.216, 6.539, 1.594], [1.72, 8.839, 2.903], [9.862, 5.525, 5.808], [6.882, 11.555, 0.991], [11.083, 8.209, 1.235], [6.42, 2.424, 8.334], [8.279, 2.847, 5.814], [4.377, 9.917, 3.004], [1.813, 2.969, 11.228], [0.948, 4.729, 7.0], [6.562, 7.381, 3.485], [10.522, 5.293, 3.085], [5.073, 5.251, 3.707], [4.381, 7.379, 9.223], [7.364, 4.426, 1.797], [9.82, 0.978, 11.289], [4.155, 1.676, 1.991], [6.188, 5.996, 10.773], [0.814, 0.757, 9.759], [2.181, 7.911, 7.257], [8.918, 4.318, 9.174], [1.872, 7.527, 10.936], [11.179, 7.95, 4.436], [4.503, 4.185, 0.665], [3.214, 4.647, 9.351], [10.077, 1.103, 7.292]], "Si": [[2.582, 11.611, 5.763], [10.489, 4.836, 9.501], [9.475, 8.682, 0.973], [5.828, 6.409, 4.613], [1.546, 4.56, 5.455], [5.901, 6.819, 9.353], [3.28, 2.107, 5.844], [11.564, 4.007, 3.063]]}}, "structure_relaxed_by_dft": {"cubic_cell_side_angstrom": 11.759, "positions_angstrom": {"La": [[9.134, 9.433, 8.601], [3.169, 8.926, 1.115], [8.307, 6.231, 7.486], [2.771, 0.886, 0.023], [11.435, 2.7, 0.118], [2.666, 9.1, 9.278], [3.283, 3.819, 2.912], [9.023, 7.201, 4.204], [11.431, 9.892, 3.414], [0.576, 1.164, 3.575], [2.994, 8.677, 4.909], [5.327, 3.712, 10.009], [8.399, 5.242, 11.646], [6.177, 3.649, 6.454], [0.793, 6.692, 2.685], [3.465, 6.015, 7.323], [6.302, 9.185, 6.576], [8.494, 0.468, 5.504], [5.572, 6.217, 1.417], [4.955, 0.175, 3.884], [11.319, 7.557, 10.541], [6.246, 2.256, 1.246], [1.879, 2.751, 8.83], [0.012, 7.128, 6.598], [6.716, 9.508, 2.461], [6.572, 9.871, 10.65], [10.561, 3.5, 6.688], [9.063, 0.371, 1.751], [5.012, 0.404, 8.165], [2.405, 5.254, 11.491], [0.222, 11.542, 7.628], [8.506, 3.843, 3.674], [8.492, 1.634, 9.338], [11.546, 10.928, 11.172]], "N": [[1.79, 6.09, 4.81], [8.61, 8.322, 6.333], [2.837, 1.117, 4.507], [10.687, 5.105, 11.135], [7.074, 7.941, 8.927], [10.62, 6.268, 8.561], [9.182, 9.795, 2.249], [0.391, 3.502, 4.602], [4.017, 10.634, 6.025], [3.105, 3.762, 5.751], [2.504, 1.087, 7.056], [11.622, 9.6, 8.911], [9.356, 9.212, 11.104], [1.08, 4.22, 1.968], [0.538, 0.598, 1.313], [7.439, 11.233, 8.596], [1.147, 10.767, 5.371], [4.975, 7.268, 5.749]], "O": [[7.15, 5.55, 5.199], [5.902, 5.468, 8.23], [11.28, 3.435, 9.047], [4.611, 10.391, 9.595], [5.491, 8.553, 0.659], [10.495, 2.776, 2.536], [4.956, 1.806, 5.915], [7.539, 1.717, 3.222], [4.006, 1.727, 9.861], [8.433, 7.346, 1.258], [10.179, 0.197, 4.025], [2.174, 10.389, 11.357], [7.322, 2.939, 11.102], [6.86, 10.705, 4.744], [3.205, 6.526, 1.611], [1.708, 8.829, 2.898], [9.831, 5.484, 5.768], [6.83, 11.534, 1.012], [11.055, 8.18, 1.227], [6.402, 2.425, 8.325], [8.269, 2.856, 5.845], [4.369, 9.897, 3.004], [1.802, 2.976, 11.184], [0.942, 4.709, 6.988], [6.526, 7.357, 3.47], [10.493, 5.284, 3.067], [5.057, 5.199, 3.711], [4.368, 7.376, 9.196], [7.352, 4.423, 1.813], [9.784, 0.982, 11.275], [4.135, 1.669, 1.978], [6.173, 6.005, 10.75], [0.815, 0.738, 9.75], [2.178, 7.9, 7.238], [8.882, 4.313, 9.094], [1.846, 7.509, 10.914], [11.172, 7.915, 4.407], [4.503, 4.166, 0.651], [3.215, 4.628, 9.309], [10.056, 1.08, 7.281]], "Si": [[2.593, 11.571, 5.763], [10.454, 4.82, 9.465], [9.444, 8.654, 0.975], [5.81, 6.377, 4.602], [1.549, 4.539, 5.443], [5.893, 6.812, 9.318], [3.285, 2.094, 5.839], [11.537, 3.996, 3.037]]}}, "run_times": ["melt and quench on the learned potential PET-MAD-S 1.6 (with VASP's single points, to correct its pressure), 6 runs (100 to 102 atoms): 7,556 to 8,958 s each on 4 vCPUs (AMD EPYC).", "r²SCAN+rVV10 relaxation in VASP, 6 runs (100 to 102 atoms): 513 to 2,662 s each on 16 vCPUs (AMD EPYC, Intel Xeon).", "r²SCAN response to a field in VASP, 4 runs (100 to 102 atoms): 2,534 to 4,702 s each on 16 vCPUs (AMD EPYC, Intel Xeon).", "r²SCAN+rVV10 force constants in VASP, 4 runs (100 to 102 atoms): 1,033 to 2,000 s each on 16 vCPUs (Intel Xeon).", "r²SCAN+rVV10 elastic constants in VASP, 6 runs (100 to 102 atoms): 1,770 to 2,885 s each on 16 vCPUs (AMD EPYC, Intel Xeon).", "HSE06 levels in VASP, 4 runs (100 to 102 atoms): 316 to 801 s each on 16 vCPUs (AMD EPYC, Intel Xeon).", "r²SCAN optical spectrum in VASP, 4 runs (100 to 102 atoms): 1,614 to 2,382 s each on 16 vCPUs (AMD EPYC)."]}